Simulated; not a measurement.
{"formula": "Er3Ag3Ga8", "space_group": "Immm", "property": "Bader charges", "method": {"name": "r²SCAN, with Bader's analysis of the density", "program": "our DFT code", "known_error": "In our tests on ten compounds of lanthanides with 4f in the core, our DFT code's charge on the lanthanide was 0.03 to 0.08 e higher than VASP's, and no other element's differed by more."}, "notes": ["Sites are numbered by element in the order of the structure's list, and are given only where an element's atoms differ by 0.05 e or more.", "A Bader charge is not an oxidation state: in a salt it's usually smaller, and in an alloy it also counts how the atoms share the space.", "Our own script averages the atoms' charges, and gives any maximum of the density on a bond between two like atoms of a non-metal or metalloid to those atoms.", "Electrons between the atoms, as in an electride, count as an atom's unless the density has a maximum there.", "The remaining notes are on the crystal's structure and ground state.", "Er is calculated as trivalent, with its 4f electrons held in the core, so their moment and levels are left out. Its PAW file is pslibrary's, regenerated with an added f projector that was set by agreement with VASP."], "values": {"mean_charges_e": {"Er": 1.55, "Ag": -0.44, "Ga": -0.41}, "charges_of_unlike_sites_e": {"Ag1": -0.39, "Ag2": -0.47, "Ga1": -0.33, "Ga2": -0.5}, "mean_basin_volumes_Å3": {"Er": 16.8, "Ag": 19.4, "Ga": 18.7}}, "structure": {"cell": {"a": 4.254, "b": 9.471, "c": 12.803}, "sites": [["Er", "2a", 0, 0, 0], ["Er", "4i", 0, 0, 0.3009], ["Ag", "2d", 0.5, 0, 0.5], ["Ag", "4h", 0, 0.1966, 0.5], ["Ga", "8l", 0, 0.2813, 0.1432], ["Ga", "8l", 0, 0.3699, 0.341]], "relaxed_in": "r²SCAN", "starting_structure": "a calculated one from the Materials Project"}, "ground_state": {"method": "r²SCAN", "program": "our DFT code", "energy_above_hull_meV_per_atom": 0, "magnetic_order_without_4f_moments": "none"}, "run_times": {"this_property": ["Our DFT code, r²SCAN single point with Bader charges (14 atoms, 400 k-points): 25 s on 16 vCPUs (AMD EPYC)."]}}